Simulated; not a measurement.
{"formula": "BaAu2", "space_group": "I4_1/amd", "property": "Bader charges", "method": {"name": "r²SCAN, with Bader's analysis of the density", "program": "our DFT code", "known_error": "In our tests on over 100 crystals, our DFT code's and VASP's mean charges of an element differed by 0.01 e in the median, and by about 0.3 e at most, in perchlorates, where our DFT code's match a calculation with all the electrons."}, "notes": ["A Bader charge is not an oxidation state: in a salt it's usually smaller, and in an alloy it also counts how the atoms share the space.", "Our own script averages the atoms' charges, and gives any maximum of the density on a bond between two like atoms of a non-metal or metalloid to those atoms.", "Electrons between the atoms, as in an electride, count as an atom's unless the density has a maximum there.", "The values leave out spin–orbit coupling."], "caution": "The crystal's structure or ground state is in some doubt; see the notes after the results.", "values": {"mean_charges_e": {"Ba": 1.39, "Au": -0.7}, "mean_basin_volumes_Å3": {"Ba": 27.2, "Au": 30.0}}, "structure": {"origin_choice": 2, "cell": {"a": 4.493, "c": 17.288}, "sites": [["Ba", "4a", 0, 0.75, 0.125], ["Au", "8e", 0, 0.25, 0.2959]], "relaxed_in": "r²SCAN", "starting_structure": "a calculated one from the Alexandria database"}, "ground_state": {"method": "r²SCAN", "program": "our DFT code", "energy_above_hull_meV_per_atom": 18, "magnetic_order": "none"}, "notes_on_the_results": {"notes": ["The remaining notes are on the crystal's structure and ground state.", "The crystal lies 18 meV per atom above another structure of this formula, a measured one (COD 1510358) in space group P6/mmm."]}, "run_times": {"this_property": ["Our DFT code, r²SCAN single point with Bader charges (6 atoms, 512 k-points): 18 s on 4 vCPUs (Intel Xeon)."]}}